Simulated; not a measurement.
{"formula": "Ba2B10O17", "space_group": "P-1", "property": "refractive index and optical absorption", "method": {"name": "r²SCAN by independent particles, moved to HSE06's gap, without excitons, local fields, phonons or spin–orbit coupling", "program": "dft", "known_error": "In our tests on 54 crystals with direct gaps over 1.2 eV, it missed the refractive index measured below the gap by 3% on average, while Abbe numbers were about a quarter too high, and absorption near the edge was often only half the measured."}, "notes": ["The onsets share the error of HSE06's gap. In our tests on 19 crystals other than halides to which it gave over 6 eV, HSE06 missed the measured gap, mostly an edge of absorption, by 0.65 eV on average, and was usually too narrow.", "The remaining notes are on the crystal's structure and ground state.", "The gap in r²SCAN is typically 20 to 30% too narrow, by our tests."], "structure": {"cell": {"a": 6.732, "b": 9.926, "c": 10.116, "alpha": 76.09, "beta": 82.74, "gamma": 72.88}, "sites": [["Ba", "2i", 0.2279, 0.4775, 0.2097], ["Ba", "2i", 0.2477, 0.0219, 0.278], ["B", "2i", 0.0142, 0.7686, 0.4742], ["B", "2i", 0.1356, 0.2497, 0.9798], ["B", "2i", 0.2164, 0.7069, 0.8839], ["B", "2i", 0.2365, 0.5045, 0.5308], ["B", "2i", 0.247, 0.1071, 0.6979], ["B", "2i", 0.2698, 0.9905, 0.9532], ["B", "2i", 0.2727, 0.7991, 0.6299], ["B", "2i", 0.3008, 0.3894, 0.7828], ["B", "2i", 0.3577, 0.2436, 0.4765], ["B", "2i", 0.5038, 0.729, 0.0108], ["O", "2i", 0.0509, 0.1337, 0.6602], ["O", "2i", 0.0706, 0.6654, 0.9774], ["O", "2i", 0.1343, 0.0976, 0.0087], ["O", "2i", 0.121, 0.6242, 0.4482], ["O", "2i", 0.1603, 0.3117, 0.8327], ["O", "2i", 0.1564, 0.7767, 0.7538], ["O", "2i", 0.1668, 0.2311, 0.4301], ["O", "2i", 0.1674, 0.8293, 0.5153], ["O", "2i", 0.2491, 0.498, 0.6675], ["O", "2i", 0.2949, 0.2629, 0.0552], ["O", "2i", 0.3216, 0.0087, 0.8155], ["O", "2i", 0.3642, 0.8659, 0.0396], ["O", "2i", 0.3462, 0.3953, 0.4693], ["O", "2i", 0.3976, 0.1577, 0.6145], ["O", "2i", 0.4157, 0.6702, 0.9194], ["O", "2i", 0.4742, 0.8022, 0.6258], ["O", "2i", 0.469, 0.374, 0.8519]], "relaxed_in": "r²SCAN", "starting_structure": "a measured one from the Crystallography Open Database"}, "values": {"refractive_index_at_long_wavelengths": 1.63, "electronic_permittivity": 2.65, "refractive_index_at_589_nm": 1.64, "refractive_index_at_589_nm_by_polarisation": {"at 15° from b": 1.61, "at 26° from a": 1.64, "at 35° from c": 1.67}, "birefringence_at_long_wavelengths": 0.057, "birefringence_at_589_nm": 0.059, "abbe_number": 82, "onset_of_direct_absorption_at_1_per_μm_eV": 7.91, "onset_above_band_gap_eV": 0.28, "onset_of_direct_absorption_at_10_per_μm_eV": 8.83, "direct_absorption_at_589_nm_per_μm": 0, "efficiency_of_an_ideal_solar_cell_0.5_μm_thick_by_direct_absorption_percent": 0.0}, "ground_state": {"method": "r²SCAN", "program": "dft", "energy_above_hull_meV_per_atom": 0, "magnetic_order": "none"}, "notes_on_the_results": {"notes": ["Every transition is moved up by 1.17 eV, which makes the least direct gap 7.72 eV, as in HSE06. The band gap in HSE06 is 7.63 eV, and without phonons nothing is absorbed between the two.", "The transition across r²SCAN's least direct gap, at Γ, is weak: its Kane energy 2|p|²/m is 0.05 eV, as a mean over polarisations. The first transition at that point whose mean Kane energy is 1 eV or more lies 1.27 eV higher.", "Some polarisation reaches 1 per μm at 7.86 eV, and at 8.05 eV all of them do, a spread of 0.19 eV. The first polarisation lies at 30° from c and the last at 28° from a, 57° apart.", "Up to 15 eV, the mean ε₂, smoothed, has a peak of 3.3 at 10.6 eV."]}, "run_times": {"this_property": ["HSE06 single point with band energies (58 atoms, 12 k-points, bands at 7 k-points): 37 s on 32 vCPUs (AMD EPYC).", "r²SCAN single point with independent-particle optics, 2 runs (58 atoms, 36 k-points): 27 s (1 k-point for the optics, 133 empty bands) and 19 min (185 empty bands) on 16 vCPUs (AMD EPYC).", "Together these used 5.5 vCPU-hours."]}}